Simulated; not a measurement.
{"formula": "HgSb4S8", "space_group": "C2/c", "property": "relaxed structure and ground state", "method": {"name": "SCAN", "program": "VASP 6.6.1", "in_general": "The crystal is relaxed with density functional theory in VASP, a plane-wave PAW code, using SCAN, a meta-GGA functional, with spin. DFT starts from a learned potential's guess (PET-MAD or PET-OMat) where that lies near the starting structure, and from the starting structure too where the guess goes far. A few collinear magnetic orders are tried wherever a moment survives, and the relaxation keeps the starting symmetry unless such an order lowers it. All this is at 0 K, for perfectly ordered crystals, without zero-point energy, spin–orbit coupling, a Hubbard U or long-range dispersion forces. VASP gives the energies, forces and stresses, and our own optimiser moves the atoms and the cell, with the stress corrected for the finite cutoff."}, "values": {"volume_Å3_per_atom": 24.74, "density_g_per_cm3": 4.87, "formation_energy_eV_per_atom": -0.234, "band_gap_eV": 1.27, "least_direct_gap_eV": 1.41, "magnetic_order": "none"}, "structure": {"cell": {"a": 22.063, "b": 3.944, "c": 30.534, "beta": 104.43}, "sites": [["Hg", "4a", 0, 0, 0], ["Hg", "4e", 0, 0.5124, 0.25], ["Sb", "8f", 0.0727, 0.0071, 0.8688], ["Sb", "8f", 0.0728, 0.4954, 0.1187], ["Sb", "8f", 0.2152, 0.4803, 0.042], ["Sb", "8f", 0.2154, 0.026, 0.792], ["S", "8f", 0.0393, -0.0066, 0.6717], ["S", "8f", 0.0391, 0.507, 0.4218], ["S", "8f", 0.0906, -0.0085, 0.5592], ["S", "8f", 0.0905, 0.5088, 0.3092], ["S", "8f", 0.183, 0.4954, 0.2288], ["S", "8f", 0.1831, 0.0035, 0.9787], ["S", "8f", 0.2228, 0.0016, 0.6483], ["S", "8f", 0.2231, 0.4956, 0.8983]], "relaxed_in": "SCAN", "starting_structure": "a measured one from the Crystallography Open Database", "before_relaxation": {"space_group": "C2/c", "cell": {"a": 21.426, "b": 3.995, "c": 30.154, "beta": 104.26}, "sites": [["Hg", "4a", 0, 0, 0], ["Hg", "4e", 0, 0.4966, 0.25], ["Sb", "8f", 0.0747, 0.062, 0.8695], ["Sb", "8f", 0.0751, 0.4411, 0.1194], ["Sb", "8f", 0.2133, 0.435, 0.0423], ["Sb", "8f", 0.2137, 0.1015, 0.7917], ["S", "8f", 0.0394, 0.0128, 0.6727], ["S", "8f", 0.0387, 0.4879, 0.4226], ["S", "8f", 0.0936, 0.0013, 0.5595], ["S", "8f", 0.0937, 0.4915, 0.3101], ["S", "8f", 0.1814, 0.4673, 0.2278], ["S", "8f", 0.1817, 0.0138, 0.978], ["S", "8f", 0.2224, 0.0226, 0.6487], ["S", "8f", 0.2219, 0.4866, 0.8986]]}}, "measured": ["Measured at an unlisted temperature: a = 21.426 Å, b = 3.995 Å, c = 30.154 Å and β = 104.26° (Borisov et al., Crystallography Reports 55, 224, 2010; COD 9017849). The relaxed volume is 2.9% larger. In the measured cell, the relaxed fractional coordinates put the farthest atom 0.30 Å from its measured place."], "notes_on_the_results": {"notes": ["Relaxed HgSb₄S₈: space group C2/c, 52 atoms in the primitive cell, 24.74 Å³ per atom, 4.87 g/cm³", "Neighbours: Hg1 and Hg2 have 2 S at 2.34 Å (179 to 180° apart) [4 more S at 3.35 to 3.39 Å]. Sb1, Sb2, Sb3 and Sb4 have 5 S at 2.47 to 2.87 Å. S1, S2, S5 and S6 have 3 Sb at 2.47 to 2.81 Å. S3 and S4 have 1 Hg at 2.34 Å and 2 Sb at 2.73 to 2.82 Å. S7 and S8 have 1 S at 2.07 Å and 2 Sb at 2.73 to 2.87 Å. The shortest Sb–Sb distance is 3.77 Å and Hg–Hg 3.94 Å.", "The strongest bonds, judged by their lengths, form layers, and the shortest contact between those is Sb–S at 3.46 Å.", "DFT ends in this structure both from the starting structure and from a learned potential's guess.", "Formation energy: −0.234 eV per atom, from simple cubic Hg (space group Pm-3m; SCAN puts this form 1 meV per atom lower than α-Hg), rhombohedral Sb (space group R-3m) and orthorhombic S₈ (space group Fddd).", "Magnetism: no moments survive from a start with parallel spins.", "Band gap (SCAN): 1.27 eV, indirect, from a point near k = (0.11, 0.22, 0.11) to a point near k = (0.45, 0, −0.33). The least direct gap is 1.41 eV, at a point near k = (0.22, 0, −0.11). Here k is in the reciprocal axes of the conventional cell."]}, "run_times": {"this_calculation": ["The learned potential PET-MAD, first guess at the structure, which DFT may not use (52 atoms): 16 s on 4 vCPUs (Intel Xeon).", "VASP, SCAN single point, 2 runs (52 atoms, 12 k-points, spin-polarised, light settings): 45 to 84 min each on 16 vCPUs (AMD EPYC).", "The learned potential PET-OMat, finite-difference Hessian to precondition DFT's relaxation, 5 runs (52 atoms): 12 to 16 s each on 4 vCPUs, summing to 74 s.", "VASP, SCAN relaxation, 5 runs (52 atoms): from 1.9 h (12 k-points, 12 steps) to 4.5 h (20 k-points, 24 steps) on 32 vCPUs (AMD EPYC), summing to 15 h.", "VASP, SCAN single point with band energies (52 atoms, 12 k-points, bands at 127 k-points): 1.9 h on 32 vCPUs (AMD EPYC).", "Together these used 567 vCPU-hours."]}}